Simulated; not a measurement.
{"formula": "YFe2Co2", "space_group": "I4/mmm", "property": "magnetic ground state among collinear orders", "method": {"name": "r²SCAN", "program": "dft", "known_error": "On metals of V to Ni other than oxides and halides in our tests, it told rightly whether a magnet has a net moment or is an antiferromagnet in 82 of 96, made strong magnets' net moments 14% too large on average, and gave moments to 13 of 22 that have no magnetic order. Its competing phases and elements may have used any of our builds. Put on one zero, their energies agreed within 0.13 meV per atom in nine of ten, but about one magnetic run in fifty ended in another state."}, "notes": ["The moments are spins alone, and a site's is that within a sphere whose radius is about 0.4 of its atom's shortest bond.", "Moments that are too large can reverse the polarisation's sign, as they do in iron.", "r²SCAN puts the magnetic metals Cr, Fe and Co too low in energy beside many of their compounds, so one that has been made can seem unstable, most of all where that element is among its competing phases.", "In our tests r²SCAN made most magnetic metals' net moments too large, a few by over half. A weak moment can be several times too large, and even a large one may not be real."], "caution": "Some of these results are doubtful; see the notes after them.", "structure": {"cell": {"a": 3.926, "c": 9.807}, "sites": [["Y", "2a", 0, 0, 0], ["Fe", "4d", 0, 0.5, 0.25], ["Co", "4e", 0, 0, 0.3843]], "relaxed_in": "r²SCAN", "starting_structure": "a calculated one from the Alexandria database"}, "values": {"magnetic_order": "ferromagnetic", "kind_of_order_is_decided_in_this_method": true, "net_moment_μB_per_formula_unit": 7.73, "magnetisation_T": 1.19, "site_moments_μB": {"Y": -0.26, "Fe": 2.81, "Co": 1.6}, "spin_polarisation_at_fermi_level_percent": -30, "list_of_orders": [{"order": "parallel spins", "energy_meV_per_magnetic_atom": 0}, {"order": "spins opposed in all of the Co–Co pairs at 2.27 Å, none of the Co–Fe pairs at 2.36 Å, none of the Fe–Fe pairs at 2.78 Å and all at 4.89 Å", "energy_meV_per_magnetic_atom": 82}, {"order": "spins opposed in none of the Co–Co pairs at 2.27 Å, 1/4 of the Co–Fe pairs at 2.36 Å, half of the Fe–Fe pairs at 2.78 Å and half at 4.89 Å", "energy_meV_per_magnetic_atom": 115}]}, "ground_state": {"method": "r²SCAN", "program": "dft", "energy_above_hull_meV_per_atom": 137}, "notes_on_the_results": {"notes": ["By their coarse meshes of k-points, the list's energies can be several meV off.", "The polarisation is averaged over about 0.1 eV, and is negative since it favours the minority spin.", "The opposed moments on Y are too small to count in the order's name, and over 0.5 μB they would make it ferrimagnetic.", "This is the lowest state found from 17 collinear starts. The list's distances and energies, per Fe or Co atom, are from rougher runs with fewer k-points, on the structure relaxed from parallel spins. With the two compared states relaxed and with the full k-points, the best other state lies 39 meV per Fe or Co atom higher. The list leaves out further states, from +128 up.", "The best other state, which lay at +82 meV per Fe or Co atom in the rougher runs, has relaxed into a structure that differs from the ground state's by a strain of up to 8.2% and shifts of up to 0.02 Å. A start with parallel spins that is relaxed from there reaches no clearly lower form."]}}